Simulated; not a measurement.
{"formula": "CaScMg2Pd4", "space_group": "R-3m", "property": "Bader charges", "method": {"name": "r²SCAN, with Bader's analysis of the density", "program": "our DFT code", "known_error": "In our tests on over 100 crystals, our DFT code's and VASP's mean charges of an element differed by 0.01 e in the median, and by about 0.3 e at most, in perchlorates, where our DFT code's match a calculation with all the electrons."}, "notes": ["Sites are numbered by element in the order of the structure's list, and are given only where an element's atoms differ by 0.05 e or more.", "A Bader charge is not an oxidation state: in a salt it's usually smaller, and in an alloy it also counts how the atoms share the space.", "Our own script averages the atoms' charges, and gives any maximum of the density on a bond between two like atoms of a non-metal or metalloid to those atoms.", "Electrons between the atoms, as in an electride, count as an atom's unless the density has a maximum there."], "structure": {"cell": {"a": 4.622, "c": 23.192}, "sites": [["Ca", "3a", 0, 0, 0], ["Sc", "3b", 0, 0, 0.5], ["Mg", "6c", 0, 0, 0.2479], ["Pd", "6c", 0, 0, 0.1289], ["Pd", "6c", 0, 0, 0.384]], "relaxed_in": "r²SCAN", "starting_structure": "a calculated one from the Alexandria database"}, "values": {"mean_charges_e": {"Ca": 1.33, "Sc": 1.64, "Mg": 1.54, "Pd": -1.51}, "charges_of_unlike_sites_e": {"Pd1": -1.45, "Pd2": -1.57}, "mean_basin_volumes_Å3": {"Ca": 12.4, "Sc": 10.4, "Mg": 6.3, "Pd": 26.9}}, "ground_state": {"method": "r²SCAN", "program": "our DFT code", "energy_above_hull_meV_per_atom": 40, "magnetic_order": "none"}, "run_times": {"this_property": ["Our DFT code, r²SCAN single point with Bader charges (8 atoms, 784 k-points): 16 s on 4 vCPUs (AMD EPYC)."]}}